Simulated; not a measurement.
{"formula": "La3S4", "space_group": "I-43d", "property": "relaxed structure and ground state", "method": {"name": "BEEF-vdW", "program": "VASP 6.6.1", "in_general": "The crystal is relaxed with density functional theory in VASP, a plane-wave PAW code, using BEEF-vdW, a nonlocal van der Waals functional that was trained on molecules, solids and surfaces, with spin. DFT starts from a learned potential's guess (PET-MAD or PET-OMat) where that lies near the starting structure, and from the starting structure too where the guess goes far. A few collinear magnetic orders are tried wherever a moment survives, and the relaxation keeps the starting symmetry unless such an order lowers it. All this is at 0 K, for perfectly ordered crystals, without zero-point energy, spin–orbit coupling or a Hubbard U. VASP gives the energies, forces and stresses, and our own optimiser moves the atoms and the cell, with the stress corrected for the finite cutoff.", "caveats": ["The ground state's runs didn't search the filling of the open d or f shell, so a state of lower energy, perhaps with a gap, may have been missed."]}, "values": {"volume_Å3_per_atom": 24.33, "density_g_per_cm3": 5.31, "formation_energy_eV_per_atom": -2.219, "band_gap_eV": 0.0, "magnetic_order": "ferromagnetic", "net_spin_moment_μB_per_formula_unit": 0.29, "largest_atomic_spin_moment_μB": 0.05}, "structure": {"cell": {"a": 8.799}, "sites": [["La", "12a", 0.375, 0, 0.25], ["S", "16c", 0.0737, 0.0737, 0.0737]], "relaxed_in": "BEEF-vdW", "starting_structure": "a measured one from the Crystallography Open Database", "before_relaxation": {"space_group": "I-43d", "cell": {"a": 8.73}, "sites": [["La", "12a", 0.375, 0, 0.25], ["S", "16c", 0.075, 0.075, 0.075]]}}, "measured": ["Measured at an unlisted temperature: a = 8.730 Å (Bulletin de la Societe Chimique de France, page 30, 1969; COD 1539565). The relaxed volume is 2.4% larger. In the measured cell, the relaxed fractional coordinates put every atom within 0.02 Å of its measured place."], "notes_on_the_results": {"notes": ["Relaxed La₃S₄: space group I-43d, 14 atoms in the primitive cell, 24.33 Å³ per atom, 5.31 g/cm³", "Neighbours: La has 8 S (4 at 2.96 and 4 at 3.14 Å). S has 6 La (3 at 2.96 and 3 at 3.14 Å).", "Formation energy: −2.219 eV per atom, from double hcp La (space group P6_3/mmc) and orthorhombic S₈ (space group Fddd).", "Magnetism: undecided, since no order with opposed spins was tried. The results here are for parallel spins, which make it ferromagnetic, with a net moment of 0.29 μB per formula unit (μ₀M = 0.020 T). The pairs that S bridges at over 140° are La–S–La at 6.02 Å (163°). The moments within atomic spheres, whose radii are about 0.4 of each atom's shortest bond and so grow with it, are La 0.05 μB. DFT often gives a metal weak moments that the real one lacks, so these may not be real.", "This is the lowest state found from two collinear starts. With the full k-points, and relaxed only where that promised a gain, the best other state, which has no moments, lies within 0.1 meV per La of it.", "Band gap (BEEF-vdW): none, so it is a metal. The density of states at the Fermi level, averaged over about 0.1 eV, is 1.13 per eV per atom. Its spin polarisation is 9%, in favour of the majority spin."]}, "run_times": {"this_calculation": ["VASP, BEEF-vdW single point, 5 runs (14 atoms): from 61 s (3×3×3 k-mesh, spin-polarised, light settings) to 4.6 min (6×6×6 k-mesh, spin-polarised) on 16 vCPUs, summing to 10 min.", "The learned potential PET-OMat, finite-difference Hessian to precondition DFT's relaxation (14 atoms): 10 s on 4 vCPUs (AMD EPYC).", "VASP, BEEF-vdW relaxation (14 atoms, 4×4×4 k-mesh, 4 steps): 3.5 min on 16 vCPUs (Intel Xeon).", "VASP, BEEF-vdW single point with band energies (14 atoms, 6×6×6 k-mesh, bands at 32 k-points, spin-polarised): 12 min on 16 vCPUs (AMD EPYC).", "Together these used 6.9 vCPU-hours."]}}